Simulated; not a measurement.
{"formula": "Ti3Sn", "space_group": "Pm-3m", "property": "orbital make-up of the electronic states", "method": {"name": "r²SCAN, with Löwdin's projections of the states", "program": "our DFT code", "known_error": "In our tests on 61 crystals, our DFT code and VASP agreed within 0.05 eV on a centre and 1 point on a share nine times in ten, but another choice of orbitals often changes a share by 10 to 60% of itself, and typically moves a centre by 0.1 eV, or by 0.3 for an early metal's d and 0.7 for a metal's p."}, "notes": ["Our DFT code projects the states on free atoms' orbitals, made orthogonal by Löwdin's method, and our own script averages over energy, so counts and shares are approximate.", "A shell's centre is the mean energy of the middle 80% of its filled states, over all its element's atoms, and its marks are the means around their 10% and 90% points. Its count includes its share of the bonds, so a formally empty shell has one too.", "Energies are from the Fermi level, and states are counted down to −17 eV. A shell may have gaps between its marks, so its centre is a mean and needn't be a level. Weight in a distant band can pull a mark far out, and the centre too.", "Densities of states are of both spins, and are converged to about 5%, except beside narrow peaks and in dips. Those at the Fermi level are averaged over about 0.1 eV, so beside a steep edge they take in its tail.", "The rest of the states lies in shells that aren't named, such as most elements' outer s, or in no orbital, as between the atoms. Most metals' empty p shells aren't projected on, so their neighbours' counts and shares take in part of that weight.", "These states are calculated without spin–orbit coupling, which would split Sn 5p.", "The remaining notes are on the crystal's structure and ground state.", "A real form can lie above another if it is made at high pressure or temperature. DFT can also misrank two forms, as r²SCAN puts rutile above anatase, and hcp Co above bcc.", "r²SCAN can give a metal moments that are too large, or that the real one lacks, and can choose the wrong order."], "caution": "The crystal's structure or ground state is in some doubt; see the notes after the results.", "values": {"filled_shells": {"Ti 3d": {"electrons_per_atom": 2.9, "centre_eV": -1.57, "lower_mark_eV": -3.6, "upper_mark_eV": -0.3}, "Sn 5s": {"electrons_per_atom": 1.4, "centre_eV": -8.46, "lower_mark_eV": -9.3, "upper_mark_eV": -6.0}, "Sn 5p": {"electrons_per_atom": 3.4, "centre_eV": -3.24, "lower_mark_eV": -4.9, "upper_mark_eV": -1.6}}, "states_at_the_fermi_level_per_eV_per_atom": 0.84, "mean_states_per_eV_per_atom_in_ranges_from_the_fermi_level": {"−1.5 to 0 eV": 0.81, "−0.3 to 0 eV": 0.75, "0 to 0.3 eV": 1.17, "0 to 1.5 eV": 1.19}, "shares_at_the_fermi_level_percent": {"Ti 3d": 90, "Sn 5p": 2, "the rest": 8}, "states_at_the_fermi_level_per_eV_per_atom_of_its_element": {"Ti 3d": 1.0, "Sn 5s": 0.004, "Sn 5p": 0.075}}, "structure": {"cell": {"a": 4.192}, "sites": [["Ti", "3c", 0, 0.5, 0.5], ["Sn", "1a", 0, 0, 0]], "relaxed_in": "r²SCAN", "starting_structure": "a calculated one from the Materials Project"}, "ground_state": {"method": "r²SCAN", "program": "our DFT code", "energy_above_hull_meV_per_atom": 41, "magnetic_order": "ferromagnetic"}, "notes_on_the_results": {"notes": ["Within 1.5 eV of the Fermi level the density of states, per eV and atom and averaged over about 0.1 eV, is highest (1.53) at the upper end of that range. Within 1.5 eV of the Fermi level it is lowest (0.58) at −0.95 eV.", "The remaining notes are on the crystal's structure and ground state.", "The crystal lies 41 meV per atom above another structure of this formula, one built by analogy in space group Pm-3n."]}, "run_times": {"this_property": ["Our DFT code, r²SCAN single point with density of states (4 atoms, 9×9×9 k-mesh, 16×16×16 k-mesh for the density of states, spin-polarised): 37 s on 4 vCPUs (Intel Xeon)."]}}